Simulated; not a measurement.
{"formula": "Ca2ScOsO6", "space_group": "P2_1/c", "property": "relaxed structure and formation energy", "method": {"name": "r²SCAN", "program": "dft", "known_error": "On oxides and halides in our tests, it missed measured formation enthalpies by 0.07 eV per atom and volumes by 1% on average. Its competing phases and elements may have used any of our builds. Put on one zero, their energies agreed within 0.13 meV per atom in nine of ten, but about one magnetic run in fifty ended in another state."}, "notes": ["A learned potential took the relaxation's first steps, and DFT finished it. No distortion of lower symmetry was looked for, except any that an order of spins or orbitals brings, so the crystal may be unstable against one.", "The values with spin–orbit coupling rest on a further run, with no atom moved and the spins started along c. All the others leave it out.", "The hull is built from a list of measured and predicted phases of these elements, in the same method. Most of those were relaxed by a learned potential and then loosely by DFT, which in a few left the potential's cell as it was.", "In our tests the cohesive energies of 22 transition metals missed by 0.4 eV per atom on average, and a compound carries its elements' errors in proportion.", "A label such as O1 counts that element's sites, in the structure's order.", "The formation energy is relative to fcc Ca, hcp Sc (ferromagnetic in r²SCAN, unlike the real metal; the moments lower that metal by about 40 meV per Sc atom), hcp Os and O₂ molecules.", "Our list of phases has no other structure of this formula, so none was compared.", "With spin–orbit coupling a gap in r²SCAN is usually too narrow, so it needn't be nearer the real one than the gap without.", "The magnetic orders were compared without spin–orbit coupling, which is strong on Os, and can change which is lowest.", "r²SCAN can choose the wrong magnetic order, or give one to a crystal that really has none."], "caution": "Some of these results are doubtful; see the notes after them.", "structure": {"cell": {"a": 5.449, "b": 5.615, "c": 9.495, "beta": 124.85}, "sites": [["Ca", "4e", 0.2627, 0.0529, 0.7497], ["Sc", "2a", 0, 0, 0], ["Os", "2d", 0.5, 0, 0.5], ["O", "4e", 0.1652, 0.0299, 0.2581], ["O", "4e", 0.2573, 0.6963, 0.0476], ["O", "4e", 0.3579, 0.2118, 0.0501]], "relaxed_in": "r²SCAN", "before_relaxation": {"source": "a calculated one from the Materials Project", "space_group": "P2_1/c", "cell": {"a": 5.509, "b": 5.667, "c": 9.603, "beta": 124.82}, "sites": [["Ca", "4e", 0.2615, 0.0522, 0.7498], ["Sc", "2a", 0, 0, 0], ["Os", "2d", 0.5, 0, 0.5], ["O", "4e", 0.1644, 0.0301, 0.2577], ["O", "4e", 0.2567, 0.6963, 0.0481], ["O", "4e", 0.3583, 0.2102, 0.0501]]}}, "values": {"formation_energy_eV_per_atom": -2.785, "energy_above_hull_meV_per_atom": 0, "cohesive_energy_eV_per_atom": 6.12, "band_gap_eV": 0.89, "gap_is_direct": false, "least_direct_gap_eV": 1.15, "density_g_per_cm3": 5.73, "volume_Å3_per_atom": 11.92, "magnetic_order": "antiferromagnetic", "kind_of_order_is_decided_in_this_method": true, "net_moment_μB_per_formula_unit": 0.0, "formation_energy_with_spin_orbit_eV_per_atom": -2.787, "band_gap_with_spin_orbit_eV": 0.77, "dimensions_of_bonding": 3, "is_polar": false, "nearest_neighbours_Å": {"Os–O": 1.96, "Sc–O": 2.08, "Ca–O": 2.34}, "neighbours": {"Ca": "8 O at 2.34 to 2.74 Å [1 more O at 3.19 Å]", "Sc": "6 O (2 at 2.08 and 4 at 2.09 Å) [ScO₆ octahedron]", "Os": "6 O (4 at 1.96 and 2 at 1.97 Å) [OsO₆ octahedron]", "O1": "1 Os at 1.96 Å, 1 Sc at 2.08 Å (Os–O–Sc 149°) and 2 Ca at 2.34 and 2.41 Å", "O2": "1 Os at 1.96 Å, 1 Sc at 2.09 Å (Os–O–Sc 150°) and 3 Ca (1 at 2.36, 1 at 2.60 and 1 at 2.74 Å)", "O3": "1 Os at 1.97 Å, 1 Sc at 2.09 Å (Os–O–Sc 149°) and 3 Ca (1 at 2.37, 1 at 2.59 and 1 at 2.74 Å)"}, "shortest_distances_of_other_pairs_Å": {"Ca–Sc": 3.18, "Ca–Os": 3.18, "Ca–Ca": 3.82, "Sc–Os": 3.9}, "lowest_mixture_of_other_formulas": [{"formula": "Ca4Os2O9", "space_group": "P2_1/c", "share_of_atoms": 0.75, "formation_energy_eV_per_atom": -2.38, "structure_is_by_analogy": true}, {"formula": "Sc2O3", "space_group": "Ia-3", "share_of_atoms": 0.25, "formation_energy_eV_per_atom": -3.857, "structure_is_from": "the Materials Project"}], "energy_above_that_mixture_meV_per_atom": -36}, "notes_on_the_results": {"notes": ["Through its 8 O, Ca shares faces with 1 Sc and 1 Os, edges with 4 Ca, 2 Sc and 2 Os, and corners with 6 Ca, 1 Sc and 1 Os. Through its 6 O, Sc shares faces with 2 Ca, edges with 4 Ca, and corners with 2 Ca and 6 Os. Through its 6 O, Os shares faces with 2 Ca, edges with 4 Ca, and corners with 2 Ca and 6 Sc.", "The relaxed crystal is itself among the listed phases, one from the Materials Project, and the Materials Project or the COD lists a sample in its space group.", "The band gap is indirect, from the zone-boundary point k = (0.5, 0.5, 0) to the zone-boundary point k = (0, 0, 0.5). The least direct gap lies at the zone-boundary point k = (0, 0, 0.5). Here k is in the reciprocal axes of the conventional cell.", "Without a U, the gap in r²SCAN of a compound with moments on an open d shell can be several times too narrow."]}, "run_times": {"relaxation_and_ground_state": ["r²SCAN single point, 2 runs (20 atoms): 13 s (72 k-points, light settings) and 19 s (36 k-points, spin-polarised) on 4 vCPUs (AMD EPYC).", "r²SCAN single point, 13 runs (spin-polarised): from 8 s (20 atoms, 96 k-points, light settings) to 31 s (40 atoms, 48 k-points, light settings) on 16 vCPUs (AMD EPYC), summing to 4.3 min.", "r²SCAN relaxation, 2 runs (20 atoms, 72 k-points, spin-polarised): 11 s (5 steps) and 14 s (4 steps) on 16 vCPUs (AMD EPYC).", "r²SCAN single point with band energies, 4 runs (20 atoms, spin-polarised): from 12 s (60 k-points, bands at 15 k-points) to 46 s (168 k-points, bands at 280 k-points) on 16 vCPUs (AMD EPYC), summing to 1.9 min.", "r²SCAN+SOC single point with band energies, 2 runs (20 atoms, 60 k-points): 1.8 min (bands at 15 k-points) and 7.1 min (with a search for the band edges over many further k-points) on 16 vCPUs (AMD EPYC).", "Together these used 4.2 vCPU-hours."]}}